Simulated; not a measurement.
{"reaction": "AlMe2Cl(OMe2) → AlMe2Cl + Me2O", "what": "Loss of OMe2 from chloro(dimethyl ether)dimethylaluminium as a neutral molecule, in the gas", "ligands": {"Me": "methyl", "OMe2": "dimethyl ether"}, "about": "Each species is calculated as one uncharged molecule in vacuum, in its lowest form found, whatever its form in a real solid, liquid or vapour. Molecules are chosen to fill series, and some have never been made.", "series": ["Loss of L from AlMe2ClL as a neutral molecule, in the gas"], "method": {"program": "The DFT code, in Gaussian basis sets, with all electrons and scalar relativity (X2C).", "structures": "Shapes, conformers and spins were searched with the learned potential OrbMol-v2. The lowest few of each spin were then relaxed in PBE0-D3(BJ), which also gave the harmonic vibrations. That used x2c-TZVPPall on C and H, and the energies' basis on other atoms.", "energies": "Single points on those structures, each with a search for lower electronic states, in x2c-TZVPPall (quadruple zeta from K on) with added diffuse functions, and with no counterpoise correction. Open shells are unrestricted, and so is a singlet where that lowers it. Each species has the spin that is lowest in ωB97M-V, which is the main method. ωB97M(2) is a double hybrid.", "CCSD(T)": "On restricted Hartree–Fock orbitals, in x2c-TZVPPall, plus MP2's change on going to x2c-QZVPPall with added diffuse functions. Hf to Hg instead have cc-pwCVTZ-PP and cc-pwCVQZ-PP, with core potentials. The valence is correlated, with any shells just under it, and the rest is frozen. It isn't extrapolated to a complete basis.", "thermal_terms": "An ideal gas at 1 bar, of rigid rotors with PBE0-D3(BJ)'s unscaled harmonic vibrations. The entropy of modes under about 100 cm⁻¹ is damped by Grimme's formula. Only one conformer counts, so entropies and free energies of floppy molecules are rough. All the methods share these terms, and the spin–orbit shift.", "charges_and_bond_orders": "Intrinsic charges and spin populations come from the DFT code's own form of intrinsic atomic orbitals, and bond orders are Wiberg–Mayer indices in similar orbitals.", "spin_orbit_coupling": "Only degenerate radicals' first-order lowering is counted, from their PBE0 orbitals, or for a free atom from the DFT code's built-in PBE atom."}, "check_against_measurements": "On 25 measured binding enthalpies of neutral ligands (mostly CO on transition metals, and amines and ethers on group 13), ωB97M-V is off by a mean of 13 kJ/mol (12%), and misses the marks that were set beforehand. Its changes between like molecules are 52% off, and 23 of the 27 clear ones have the right sign. The other methods' mean errors are PBE0-D3(BJ) 14% (a miss), r²SCAN-D4 17% (a miss), ωB97M(2) 27% (a miss), CCSD(T) 9.9% on 18. CCSD(T)'s leaves out 2 cases with a free Cu atom or opposed spins, withheld by a rule made after this check showed that such values can be far off.", "check_of_the_search": "Of 139 random reactions that were searched again, with 2.5 times the effort and other random starts, 0 of 263 species and 2 of 32 saddles came out over 4 kJ/mol lower. The largest fall in a barrier was 41 kJ/mol (13%). The reaction enthalpies moved by a mean of 0.1 kJ/mol (0.04%). That leaves out 1 whose repeat hadn't ended.", "products_less_reactants": {"enthalpy_at_298_K_kJ_per_mol": {"ωB97M-V": 101.2, "PBE0-D3(BJ)": 95.2, "r²SCAN-D4": 99.6, "ωB97M(2)": 100.6, "CCSD(T)": 103.5}, "agreement": "The 5 values agree on its sign. They span 8 kJ/mol, or 8% of ωB97M-V's.", "its_parts_kJ_per_mol": {"ωB97M-V electronic energy": 109.1, "spin–orbit shift": 0.0, "PBE0-D3(BJ) zero-point energy": -9.1, "heating to 298 K": 1.2}, "PBE0-D3(BJ)_entropy_at_298_K_J_per_mol_K": 170, "ωB97M-V_Gibbs_energy_at_1_bar_kJ_per_mol": {"298 K": 50, "500 K": 16, "700 K": -16}, "D3(BJ)_dispersion's_part_of_PBE0's_value_kJ_per_mol": 16.5}, "the_broken_bond_in_PBE0-D3(BJ)": {"ligand": "OMe2", "distances_Å": {"Al–O": 1.978}, "bond_order": 0.34, "relaxed_force_constant_N_per_m": 100, "ligand's_intrinsic_charge_e": 0.22, "ligand's_Bader_charge_e": 0.0, "electronic_energy_to_part_the_unrelaxed_fragments_kJ_per_mol": 131, "their_relaxation_afterwards_kJ_per_mol": {"the rest": -23, "the ligand": -4}}, "ceilings_on_the_rate": {"method": "A rough ceiling, as no path was searched: the equilibrium constant, times the rate at which the two products would rejoin if every collision of hard spheres 5 Å across did so, and at most kT/h. A barrier to rejoining, a change of spin or the need to line up makes the real rate lower, perhaps by powers of ten. It's the forward rate alone, in the high-pressure limit, so a small molecule at a reactor's pressure can be far slower, and a surface far faster. The rates aren't checked against measurements, and an error of 10 kJ/mol changes one 8-fold at 300 °C. The methods share their entropies, whose error can be tenfold too, and isn't in the spread.", "200 °C": {"log10_of_the_rate_per_s": {"ωB97M-V": 7.5, "PBE0-D3(BJ)": 8.2, "r²SCAN-D4": 7.7, "ωB97M(2)": 7.6, "CCSD(T)": 7.3}, "spread_across_methods_in_powers_of_ten": 0.9, "in_ωB97M-V": {"set_by": "the products' parting", "ΔH_kJ_per_mol": 99, "log10_of_the_prefactor_of_exp(−ΔH/RT)_per_s": 18.4}}, "300 °C": {"log10_of_the_rate_per_s": {"ωB97M-V": 9.4, "PBE0-D3(BJ)": 9.9, "r²SCAN-D4": 9.5, "ωB97M(2)": 9.4, "CCSD(T)": 9.2}, "spread_across_methods_in_powers_of_ten": 0.8, "in_ωB97M-V": {"set_by": "the products' parting", "ΔH_kJ_per_mol": 97, "log10_of_the_prefactor_of_exp(−ΔH/RT)_per_s": 18.2}}, "400 °C": {"log10_of_the_rate_per_s": {"ωB97M-V": 10.7, "PBE0-D3(BJ)": 11.1, "r²SCAN-D4": 10.8, "ωB97M(2)": 10.7, "CCSD(T)": 10.5}, "spread_across_methods_in_powers_of_ten": 0.6, "in_ωB97M-V": {"set_by": "the products' parting", "ΔH_kJ_per_mol": 95, "log10_of_the_prefactor_of_exp(−ΔH/RT)_per_s": 18.1}}}, "species": [{"species": "AlMe2Cl(OMe2)", "name": "chloro(dimethyl ether)dimethylaluminium", "formula": "C4H12AlClO", "spin": "singlet", "starts_relaxed": {"by the learned potential": 40, "by DFT, until clearly higher": 2}, "in_PBE0-D3(BJ)": {"bonds_to_the_centre": [{"ligand": "Me", "count": 2, "distances_Å": {"Al–C": 1.958}, "bond_order": 0.79, "relaxed_force_constant_N_per_m": 226, "ligand's_intrinsic_charge_e": -0.41}, {"ligand": "Cl", "count": 1, "distances_Å": {"Al–Cl": 2.166}, "bond_order": 0.81, "relaxed_force_constant_N_per_m": 185, "ligand's_intrinsic_charge_e": -0.46}, {"ligand": "OMe2", "count": 1, "distances_Å": {"Al–O": 1.978}, "bond_order": 0.34, "relaxed_force_constant_N_per_m": 100, "ligand's_intrinsic_charge_e": 0.22}], "angles_degrees": {"C–Al–C": [121], "C–Al–Cl": [114], "C–Al–O": [103], "Cl–Al–O": [97]}, "centre's_charge_e": {"intrinsic": 1.07, "Bader": 2.38}, "dipole_moment_D": 5.06, "highest_filled_level_eV": -7.19, "orbital_gap_eV": 6.75, "zero_point_energy_kJ_per_mol": 408.7, "entropy_at_298_K_J_per_mol_K": 444, "strongest_harmonic_infrared_bands_[cm⁻¹,km/mol]": [[687, 115], [707, 93], [729, 124], [1098, 81], [1221, 78]], "atoms_Å": "Al 0.000 0.000 0.000; C 1.271 -1.479 -0.165; H 0.728 -2.409 -0.361; H 1.965 -1.342 -1.001; H 1.861 -1.651 0.739; C -1.306 0.386 -1.407; H -2.027 1.161 -1.132; H -1.887 -0.517 -1.620; H -0.833 0.681 -2.348; Cl -0.752 0.301 2.009; C 0.530 2.866 -0.061; O 1.174 1.590 -0.051; C 2.319 1.572 0.804; H 0.150 3.098 0.936; H 1.248 3.621 -0.384; H -0.293 2.804 -0.767; H 2.014 1.750 1.837; H 2.771 0.588 0.713; H 3.019 2.339 0.471"}}, {"species": "AlMe2Cl", "name": "chlorodimethylaluminium (DMAC)", "formula": "C2H6AlCl", "spin": "singlet", "starts_relaxed": {"by the learned potential": 16, "by DFT, until clearly higher": 1}, "in_PBE0-D3(BJ)": {"bonds_to_the_centre": [{"ligand": "Me", "count": 2, "distances_Å": {"Al–C": 1.941}, "bond_order": 0.83, "relaxed_force_constant_N_per_m": 238, "ligand's_intrinsic_charge_e": -0.37}, {"ligand": "Cl", "count": 1, "distances_Å": {"Al–Cl": 2.114}, "bond_order": 0.94, "relaxed_force_constant_N_per_m": 235, "ligand's_intrinsic_charge_e": -0.39}], "angles_degrees": {"C–Al–C": [128], "C–Al–Cl": [116]}, "centre's_charge_e": {"intrinsic": 1.14, "Bader": 2.31}, "dipole_moment_D": 2.12, "highest_filled_level_eV": -7.92, "orbital_gap_eV": 7.22, "zero_point_energy_kJ_per_mol": 189.9, "entropy_at_298_K_J_per_mol_K": 350, "strongest_harmonic_infrared_bands_[cm⁻¹,km/mol]": [[454, 36], [693, 64], [722, 99], [748, 165], [1220, 48]], "atoms_Å": "Al 0.000 0.000 0.000; C -1.931 0.052 -0.186; H -2.400 -0.671 0.487; H -2.225 -0.234 -1.200; H -2.353 1.036 0.026; C 1.180 1.457 0.505; H 0.649 2.398 0.658; H 1.944 1.617 -0.261; H 1.714 1.215 1.428; Cl 0.928 -1.859 -0.391"}}, {"species": "Me2O", "name": "dimethyl ether", "formula": "C2H6O", "smiles": "COC", "spin": "singlet"}], "run_times": ["search over shapes, conformers and spins, with the learned potential OrbMol-v2, 3 runs (9 to 19 atoms): 13 to 103 s each on 4 vCPUs (AMD EPYC).", "PBE0-D3(BJ) relaxations and vibrations, in the DFT code (19 atoms): 125 s on 8 vCPUs (AMD EPYC).", "single points in four functionals, with PBE0's charges and bond orders, in the DFT code (19 atoms): 78 s on 8 vCPUs (AMD EPYC).", "PBE0-D3(BJ) relaxations and vibrations, in the DFT code, 2 runs (9 to 10 atoms): 11 to 24 s each on 4 vCPUs (AMD EPYC).", "single points in four functionals, with PBE0's charges and bond orders, in the DFT code, 2 runs (9 to 10 atoms): 22 to 35 s each on 4 vCPUs (AMD EPYC).", "CCSD(T) in a triple-zeta basis, and MP2 in a quadruple-zeta one, in the DFT code (19 atoms): 262 s on 16 vCPUs (AMD EPYC).", "CCSD(T) in a triple-zeta basis, and MP2 in a quadruple-zeta one, in the DFT code, 2 runs (9 to 10 atoms): 9 to 15 s each on 8 vCPUs (AMD EPYC).", "PBE0-D3(BJ) single points of the two unrelaxed fragments, in the DFT code (10 atoms): 10 s on 4 vCPUs (AMD EPYC)."]}